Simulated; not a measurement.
{"formula": "SrPb2CdCl8", "space_group": "P2/m", "property": "band gap", "method": {"name": "HSE06, without phonons or spin–orbit coupling, but for the values that name the coupling", "program": "dft", "known_error": "In our tests on ten halides of Tl or Pb, HSE06 without spin–orbit coupling missed the measured gap by 0.3 eV on average, either way."}, "notes": ["HSE06's band edges were sought on its k-mesh, at points where the ground state's bands lie at or near their edges, and where its own levels pointed to a narrower gap. So a place that symmetry doesn't fix is usually taken from those bands, and is only rough.", "The change that spin–orbit coupling makes to the gap is from HSE06 made self-consistent with it.", "In our tests on five halides of Tl or Pb, HSE06's gap with the coupling was 0.4 to 1.0 eV narrower than the measured one.", "Coordinates of k are in the reciprocal axes of the conventional cell."], "structure": {"cell": {"a": 6.387, "b": 8.515, "c": 6.548, "beta": 90.05}, "sites": [["Sr", "1a", 0, 0, 0], ["Pb", "2l", 0.5, 0.2606, 0.5], ["Cd", "1b", 0, 0.5, 0], ["Cl", "2m", 0.2515, 0, 0.639], ["Cl", "2n", 0.2292, 0.5, 0.6647], ["Cl", "4o", 0.2383, 0.27, 0.1401]], "relaxed_in": "r²SCAN+rVV10", "starting_structure": "a calculated one from the Alexandria database"}, "values": {"band_gap_eV": 4.23, "gap_type": "indirect", "valence_top_at": "zone-boundary point k = (0.5, 0, 0)", "conduction_bottom_at": "near k = (0.3, 0, 0.35)", "least_direct_gap_eV": 4.32, "least_direct_gap_at": "zone-boundary point k = (0.5, 0, 0)", "band_gap_with_spin_orbit_eV": 3.77, "gap_type_with_spin_orbit": "direct, or nearly so", "least_direct_gap_with_spin_orbit_eV": 3.77}, "ground_state": {"method": "r²SCAN+rVV10", "program": "dft", "energy_above_hull_meV_per_atom": 71, "band_gap_eV": 3.63, "band_gap_with_spin_orbit_eV": 3.2, "magnetic_order": "none"}, "run_times": {"this_property": ["HSE06 single point with band energies, 2 runs (12 atoms): 8 s (16 k-points, bands at 7 k-points) and 13 s (12 k-points, bands at 2 k-points) on 16 vCPUs.", "HSE06+SOC single point with band energies (12 atoms, 12 k-points, bands at 2 k-points): 94 s on 16 vCPUs (Intel Xeon).", "Together these used 31 vCPU-minutes."]}}